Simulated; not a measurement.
{"formula": "Y6NbO12", "space_group": "R-3", "property": "electric field gradients and quadrupole couplings", "method": {"name": "r²SCAN", "program": "dft", "known_error": "In our tests on 74 crystals, none a known magnet or with a U, 83 quadrupole couplings lay typically 10% from the measured ones, but small ones can be far off, and in four salts with nearly degenerate d orbitals Fe's Mössbauer splittings were mostly 1.6 to 3 times too large."}, "notes": ["The gradients are for atoms at rest. Vzz is the tensor's principal value of largest size. A coupling is the size of eQVzz/h, for the isotope's tabulated quadrupole moment Q (Stone, IAEA, INDC(NDS)-0833, 2021). A site's number counts its element's sites in the structure's order.", "The remaining notes are on the crystal's structure and ground state.", "Where the moments lie on non-metals, the gap in r²SCAN can be far narrower than a hybrid functional's.", "r²SCAN can choose the wrong magnetic order, or give one to a crystal that really has none."], "caution": "Some of these results are doubtful; see the notes after them.", "structure": {"cell": {"a": 9.787, "c": 9.3}, "sites": [["Y", "18f", 0.0515, 0.2609, 0.6499], ["Nb", "3a", 0, 0, 0], ["O", "18f", 0.0402, 0.2255, 0.3996], ["O", "18f", 0.0405, 0.1925, 0.8894]], "relaxed_in": "r²SCAN", "starting_structure": "a calculated one from the Alexandria database"}, "values": {"sites": {"Y": {"Vzz_1e21_V_per_m2": -8.17, "asymmetry": 0.22}, "Nb": {"Vzz_1e21_V_per_m2": 10.1, "asymmetry": 0.35, "Vzz_axis": "along c", "isotope": "93Nb", "quadrupole_coupling_size_MHz": 78.0, "highest_NQR_line_MHz": 12.9}, "O1": {"Vzz_1e21_V_per_m2": 10.9, "asymmetry": 0.18, "isotope": "17O", "quadrupole_coupling_size_MHz": 6.76, "highest_NQR_line_MHz": 2.02}, "O2": {"Vzz_1e21_V_per_m2": -1.4, "asymmetry": 0.91, "isotope": "17O", "quadrupole_coupling_size_MHz": 0.866, "highest_NQR_line_MHz": 0.233}}}, "ground_state": {"method": "r²SCAN", "program": "dft", "energy_above_hull_meV_per_atom": 25, "magnetic_order": "antiferromagnetic"}, "notes_on_the_results": {"notes": ["By Löwdin's projections, Nb's d orbitals hold 3.01 electrons, and dxy + dx²−y² − (dxz + dyz)/2 − dz² is +0.06, with z along the axis of Vzz. These counts move charge from anions to cations, so they compare only between sites with like neighbours, and to about 0.03 electron. A positive imbalance makes Vzz more positive, but uneven p orbitals, which aren't counted, often outweigh it.", "The gradients are those of the magnetic state, whose order, uneven filling of the orbitals or slight distortion can give a site a gradient or an asymmetry that the structure's symmetry forbids. Where it makes a site's atoms differ, the largest is given. Vzz runs from −8.17 to −7.40 at Y, from −2.5 to +10.9 at O1 and from −1.40 to +1.22 at O2. An NQR line leaves out the hyperfine field of that order, which would split it.", "Where the asymmetry is near 1, Vzz's sign and axis say little.", "The remaining notes are on the crystal's structure and ground state.", "In its magnetic order, a distortion strains the crystal by up to 2.1% and shifts atoms by up to 0.09 Å, which is averaged out in the structure that is given."]}, "run_times": {"this_property": ["r²SCAN single point with electric field gradients (38 atoms, 216 k-points, spin-polarised): 2.6 min on 16 vCPUs (Intel Xeon).", "r²SCAN single point (38 atoms, 216 k-points, spin-polarised): 2.1 min on 16 vCPUs (AMD EPYC).", "Together these used 76 vCPU-minutes."]}}